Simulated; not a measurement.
{"series": "Ions by the loss of Br from SnFₙBr, in the gas", "what_changes": "the number of F ligands, n", "about": "These values are gathered from the members' own records, and the series may have further members that aren't given here. A pair of members is compared in the methods that have both. The methods disagree on it if two put it in opposite orders, each by more than any stated margin, and it's otherwise too close to tell if one is within that margin. Signs are counted likewise. A percentage is null where the mean size is within the margin. Agreement between methods doesn't show that they're right.", "quantities": [{"quantity": "the threshold at 0 K of dissociative attachment, with the electron on what is lost, in eV", "methods_and_checks": ["A threshold is the least energy that an electron has to bring for the parts at rest, with no barrier or resonance calculated, and a negative one means that the step gives out energy. Single points in PySCF, in a triple-zeta basis with diffuse functions (quadruple zeta for CCSD(T)), on ωB97X-D3(BJ) structures, with a shared spin–orbit shift and, unless the value is vertical, zero-point energy. A member may never have been made. Each ion has the lowest form that any start reached. Other isomers weren't searched for, and may lie lower. Thresholds of attachment aren't checked against measurements."], "members": [{"member": "e⁻ + SnBr → Sn + Br⁻", "note": "One determinant may give only part of the spin–orbit lowering of the free Sn, so thresholds that produce it may be too high.", "ωB97M-V": 0.05, "PBE0-D3(BJ)": 0.14, "r²SCAN-D4": 0.15, "B2GP-PLYP-D3(BJ)": 0.15, "CCSD(T)": 0.02}, {"member": "e⁻ + SnFBr → SnF + Br⁻", "ωB97M-V": 0.15, "PBE0-D3(BJ)": 0.23, "r²SCAN-D4": 0.24, "B2GP-PLYP-D3(BJ)": 0.26, "CCSD(T)": 0.18}, {"member": "e⁻ + SnF2Br → SnF2 + Br⁻", "ωB97M-V": -2.23, "PBE0-D3(BJ)": -2.07, "r²SCAN-D4": -2.01, "B2GP-PLYP-D3(BJ)": -2.22, "CCSD(T)": -2.27}, {"member": "e⁻ + SnF3Br → SnF3 + Br⁻", "ωB97M-V": -0.27, "PBE0-D3(BJ)": -0.25, "r²SCAN-D4": -0.31, "B2GP-PLYP-D3(BJ)": -0.19, "CCSD(T)": -0.15}], "agreement": {"margin": 0.05, "all methods": {"on_each_member's_sign": {"agree": 3, "disagree": 0, "too_close_to_tell": 1}, "on_each_pair's_order": {"agree": 6, "disagree": 0}}, "PBE0-D3(BJ) against ωB97M-V": {"on_each_member's_sign": {"agree": 3, "disagree": 0, "too_close_to_tell": 1}, "on_each_pair's_order": {"agree": 6, "disagree": 0}, "mean_difference": 0.0875, "mean_absolute_difference_as_percent_of_the_mean_size": 13.0, "mean_absolute_difference_in_changes_between_members_as_percent_of_their_mean_size": 5.8}, "r²SCAN-D4 against ωB97M-V": {"on_each_member's_sign": {"agree": 3, "disagree": 0, "too_close_to_tell": 1}, "on_each_pair's_order": {"agree": 6, "disagree": 0}, "mean_difference": 0.0925, "mean_absolute_difference_as_percent_of_the_mean_size": 16.7, "mean_absolute_difference_in_changes_between_members_as_percent_of_their_mean_size": 10.6}, "B2GP-PLYP-D3(BJ) against ωB97M-V": {"on_each_member's_sign": {"agree": 3, "disagree": 0, "too_close_to_tell": 1}, "on_each_pair's_order": {"agree": 6, "disagree": 0}, "mean_difference": 0.075, "mean_absolute_difference_as_percent_of_the_mean_size": 11.1, "mean_absolute_difference_in_changes_between_members_as_percent_of_their_mean_size": 4.3}, "CCSD(T) against ωB97M-V": {"on_each_member's_sign": {"agree": 3, "disagree": 0, "too_close_to_tell": 1}, "on_each_pair's_order": {"agree": 6, "disagree": 0}, "mean_difference": 0.02, "mean_absolute_difference_as_percent_of_the_mean_size": 8.1, "mean_absolute_difference_in_changes_between_members_as_percent_of_their_mean_size": 7.2}}}, {"quantity": "the threshold at 0 K of dissociative ionisation, in eV", "methods_and_checks": ["A threshold is the least energy that an electron has to bring for the parts at rest, with no barrier or resonance calculated, and a negative one means that the step gives out energy. Single points in PySCF, in a triple-zeta basis with diffuse functions (quadruple zeta for CCSD(T)), on ωB97X-D3(BJ) structures, with a shared spin–orbit shift and, unless the value is vertical, zero-point energy. A member may never have been made. Each ion has the lowest form that any start reached. Other isomers weren't searched for, and may lie lower. The check that follows covers only the members that are marked as within it. On 16 measured thresholds of dissociative ionisation (of halomethanes, three hydrides and three carbonyls), ωB97M-V is off by a mean of 0.25 eV (2.1%), which passes the limit of 3% that was set beforehand, as do its trends."], "members": [{"member": "e⁻ + SnBr → Sn⁺ + Br + 2 e⁻", "ωB97M-V": 10.32, "PBE0-D3(BJ)": 10.56, "r²SCAN-D4": 10.73, "B2GP-PLYP-D3(BJ)": 10.44, "CCSD(T)": 10.41}, {"member": "e⁻ + SnFBr → SnF⁺ + Br + 2 e⁻", "ωB97M-V": 10.61, "PBE0-D3(BJ)": 10.78, "r²SCAN-D4": 10.9, "B2GP-PLYP-D3(BJ)": 10.7, "CCSD(T)": 10.68}, {"member": "e⁻ + SnF2Br → SnF2⁺ + Br + 2 e⁻", "ωB97M-V": 12.05, "PBE0-D3(BJ)": 12.14, "r²SCAN-D4": 12.21, "B2GP-PLYP-D3(BJ)": 12.14, "CCSD(T)": 12.15}, {"member": "e⁻ + SnF3Br → SnF3⁺ + Br + 2 e⁻", "ωB97M-V": 13.11, "PBE0-D3(BJ)": 13.17, "r²SCAN-D4": 13.22, "B2GP-PLYP-D3(BJ)": 13.2, "CCSD(T)": 13.2}], "agreement": {"margin": 0.05, "all methods": {"on_each_member's_sign": {"agree": 4, "disagree": 0}, "on_each_pair's_order": {"agree": 6, "disagree": 0}}, "PBE0-D3(BJ) against ωB97M-V": {"on_each_member's_sign": {"agree": 4, "disagree": 0}, "on_each_pair's_order": {"agree": 6, "disagree": 0}, "mean_difference": 0.14, "mean_absolute_difference_as_percent_of_the_mean_size": 1.2, "mean_absolute_difference_in_changes_between_members_as_percent_of_their_mean_size": 6.3}, "r²SCAN-D4 against ωB97M-V": {"on_each_member's_sign": {"agree": 4, "disagree": 0}, "on_each_pair's_order": {"agree": 6, "disagree": 0}, "mean_difference": 0.243, "mean_absolute_difference_as_percent_of_the_mean_size": 2.1, "mean_absolute_difference_in_changes_between_members_as_percent_of_their_mean_size": 10.5}, "B2GP-PLYP-D3(BJ) against ωB97M-V": {"on_each_member's_sign": {"agree": 4, "disagree": 0}, "on_each_pair's_order": {"agree": 6, "disagree": 0}, "mean_difference": 0.0975, "mean_absolute_difference_as_percent_of_the_mean_size": 0.8, "mean_absolute_difference_in_changes_between_members_as_percent_of_their_mean_size": 0.9}, "CCSD(T) against ωB97M-V": {"on_each_member's_sign": {"agree": 4, "disagree": 0}, "on_each_pair's_order": {"agree": 6, "disagree": 0}, "mean_difference": 0.0875, "mean_absolute_difference_as_percent_of_the_mean_size": 0.8, "mean_absolute_difference_in_changes_between_members_as_percent_of_their_mean_size": 0.9}}}, {"quantity": "the threshold at 0 K of dissociative attachment, with the electron on what remains, in eV", "methods_and_checks": ["A threshold is the least energy that an electron has to bring for the parts at rest, with no barrier or resonance calculated, and a negative one means that the step gives out energy. Single points in PySCF, in a triple-zeta basis with diffuse functions (quadruple zeta for CCSD(T)), on ωB97X-D3(BJ) structures, with a shared spin–orbit shift and, unless the value is vertical, zero-point energy. A member may never have been made. Each ion has the lowest form that any start reached. Other isomers weren't searched for, and may lie lower. Thresholds of attachment aren't checked against measurements."], "members": [{"member": "e⁻ + SnBr → Sn⁻ + Br", "ωB97M-V": 2.17, "PBE0-D3(BJ)": 2.16, "r²SCAN-D4": 2.12, "B2GP-PLYP-D3(BJ)": 2.26, "CCSD(T)": 2.04}, {"member": "e⁻ + SnFBr → SnF⁻ + Br", "ωB97M-V": 2.33, "PBE0-D3(BJ)": 2.34, "r²SCAN-D4": 2.34, "B2GP-PLYP-D3(BJ)": 2.44, "CCSD(T)": 2.33}, {"member": "e⁻ + SnF2Br → SnF2⁻ + Br", "ωB97M-V": -0.07, "PBE0-D3(BJ)": 0.07, "r²SCAN-D4": 0.16, "B2GP-PLYP-D3(BJ)": -0.03, "CCSD(T)": -0.06}, {"member": "e⁻ + SnF3Br → SnF3⁻ + Br", "ωB97M-V": -1.17, "PBE0-D3(BJ)": -1.01, "r²SCAN-D4": -0.96, "B2GP-PLYP-D3(BJ)": -1.15, "CCSD(T)": -1.07}], "agreement": {"margin": 0.05, "all methods": {"on_each_member's_sign": {"agree": 3, "disagree": 1}, "on_each_pair's_order": {"agree": 6, "disagree": 0}}, "PBE0-D3(BJ) against ωB97M-V": {"on_each_member's_sign": {"agree": 3, "disagree": 1}, "on_each_pair's_order": {"agree": 6, "disagree": 0}, "mean_difference": 0.075, "mean_absolute_difference_as_percent_of_the_mean_size": 5.6, "mean_absolute_difference_in_changes_between_members_as_percent_of_their_mean_size": 5.0}, "r²SCAN-D4 against ωB97M-V": {"on_each_member's_sign": {"agree": 3, "disagree": 1}, "on_each_pair's_order": {"agree": 6, "disagree": 0}, "mean_difference": 0.1, "mean_absolute_difference_as_percent_of_the_mean_size": 8.7, "mean_absolute_difference_in_changes_between_members_as_percent_of_their_mean_size": 8.2}, "B2GP-PLYP-D3(BJ) against ωB97M-V": {"on_each_member's_sign": {"agree": 3, "disagree": 0, "too_close_to_tell": 1}, "on_each_pair's_order": {"agree": 6, "disagree": 0}, "mean_difference": 0.065, "mean_absolute_difference_as_percent_of_the_mean_size": 4.5, "mean_absolute_difference_in_changes_between_members_as_percent_of_their_mean_size": 2.5}, "CCSD(T) against ωB97M-V": {"on_each_member's_sign": {"agree": 4, "disagree": 0}, "on_each_pair's_order": {"agree": 6, "disagree": 0}, "mean_difference": -0.005, "mean_absolute_difference_as_percent_of_the_mean_size": 4.2, "mean_absolute_difference_in_changes_between_members_as_percent_of_their_mean_size": 5.5}}}]}